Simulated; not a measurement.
{"formula": "Mg2ZnSb2", "space_group": "P3m1", "property": "surface energy and band edges", "of": {"face": "(0 0 0 1)", "terminations": ["half a plane of Mg, with Sb at 1.78 Å beneath it as cut", "half a plane of Mg, with Sb at 1.58 Å beneath it as cut"]}, "method": {"name": "r²SCAN on a slab, with HSE06 for the band edges that are marked so", "program": "dft", "known_error": "We haven't tested such a face's values against measurement."}, "notes": ["The surface stress is rough: in our test on one face of a metal, it went from 0.8 to 1.9 N/m with the mesh and the thickness.", "The cut leaves half of one plane on each side, and a face that ends in a whole plane can have very different values.", "The cut breaks 17.6 Mg–Sb (3.01 to 3.12 Å) bonds per nm², for the two new faces together.", "The slab's two sides differ, so its energy and stress are their means, and any pair of numbers is in the order of the terminations.", "The slab is bare and stoichiometric. A learned potential (PET-OMat) chose its cut and starting positions, from which r²SCAN relaxed it, with its middle held. A reconstruction may have been missed.", "The remaining notes are on the crystal's structure and ground state.", "With spin–orbit coupling a gap in r²SCAN is usually too narrow, so it needn't be nearer the real one than the gap without."], "caution": "Some of these results are doubtful; see the notes after them.", "structure": {"cell": {"a": 4.437, "c": 7.246}, "sites": [["Mg", "1a", 0, 0, 0], ["Mg", "1b", "1/3", "2/3", 0.3668], ["Zn", "1c", "2/3", "1/3", 0.7526], ["Sb", "1a", 0, 0, 0.6124], ["Sb", "1c", "2/3", "1/3", 0.1493]], "relaxed_in": "r²SCAN", "starting_structure": "a calculated one from the Materials Project", "slab": {"atoms": 30, "thickness_A": 21.7, "surface_cell": {"a": 4.44, "b": 7.69, "gamma": 90.0}}}, "values": {"mean_surface_energy_J_per_m2": 0.46, "ionisation_energy_eV": null, "electron_affinity_eV": null, "mean_tensile_surface_stress_averaged_over_directions_N_per_m": -1.3, "outer_atoms_move_out_from_slab_middle_A": [{"Mg": -1.39}, {"Mg": -0.84}]}, "ground_state": {"method": "r²SCAN", "program": "dft", "energy_above_hull_meV_per_atom": 19, "magnetic_order": "none"}, "notes_on_the_results": {"notes": ["Once relaxed, the slab seems to have an electric field inside, which tilts its levels from one face to the other. So its levels are unreliable, and aren't given as values.", "Relaxing moves Mg atoms by up to 1.4 Å, so the values are of a face that has rearranged, and may no longer end as it was cut.", "The slab has next to no gap, because its faces have states of their own or charge passes between them. Moments or a larger reconstruction could open a gap and lower the energy.", "The values leave out spin–orbit coupling, which takes the crystal's gap from 0.17 to 0.00 eV, and can move both band edges. If it inverts the bands, the real face may have states that cross the gap.", "Another cut of this face, which the learned potential puts about as low or lower, wasn't calculated to the end or failed a check.", "The remaining notes are on the crystal's structure and ground state.", "Learned potentials relaxed some other structures of this formula and put them higher, and DFT didn't calculate them, so one may still be lower.", "In r²SCAN, a gap as narrow as this crystal's is often half the real one, or less."]}, "run_times": {"this_property": ["The learned potential PET-OMat, first guess at the structure, which DFT may not use (5 atoms): 9 s on 4 vCPUs (Intel Xeon).", "The learned potential PET-OMat, screening and relaxations of candidate slabs, 3 runs (at most 128 atoms): from 41 s (1 face) to 4.7 min (12 faces) on 16 vCPUs (AMD EPYC), summing to 6.3 min.", "r²SCAN single point, 15 runs: from 12 s (15 atoms, 169 k-points, cell with vacuum) to 1.9 min (35 atoms, 91 k-points, cell with vacuum) on 16 vCPUs (AMD EPYC), summing to 11 min.", "r²SCAN single point, 10 runs: from 8 s (5 atoms, 245 k-points) to 3.0 min (5 atoms, 1,820 k-points) on 4 vCPUs, summing to 7.4 min.", "r²SCAN relaxation in a fixed cell, 7 runs (cell with vacuum): from 22 s (20 atoms, 15 k-points, 6 steps) to 1.9 min (35 atoms, 45 k-points, 6 steps) on 16 vCPUs (AMD EPYC), summing to 5.4 min.", "r²SCAN single point with band energies, 2 runs (28 k-points, cell with vacuum): 54 s (30 atoms, bands at 26 k-points) and 60 s (35 atoms, bands at 35 k-points) on 16 vCPUs (AMD EPYC).", "r²SCAN single point with band energies, 2 runs (5 atoms, bands at 1 k-point): 7 s (144 k-points) and 7 s (196 k-points) on 4 vCPUs (AMD EPYC).", "HSE06 single point with band energies (5 atoms, 144 k-points, bands at 2 k-points): 23 s on 16 vCPUs (AMD EPYC).", "HSE06 single point, 3 runs (cell with vacuum): from 48 s (20 atoms, 12 k-points) to 91 s (25 atoms, 15 k-points) on 16 vCPUs (AMD EPYC), summing to 3.6 min.", "Together these used 8.2 vCPU-hours.", "These runs were for 4 cuts of its faces together."]}}